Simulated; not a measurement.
{"formula": "NpPt", "space_group": "Cmcm", "property": "surface energy and work function", "of": {"face": "(1 1 0)", "termination": "Pt, with Np at 0.99 Å beneath it as cut"}, "method": {"name": "r²SCAN on a slab", "program": "dft", "known_error": "In our r²SCAN tests on four faces of Fe and Ni, work functions were 0.25 to 1.0 eV too low, and Fe's mean surface energy matched measurement; other magnets' are untested."}, "notes": ["The slab was started in the crystal's magnetic order, and no other was tried at the face.", "Its f electrons can settle in other orbitals than the crystal's, which isn't checked directly. In our tests that moved a metal's surface energy by about 0.1 J/m², and made an oxide's far too high.", "The surface stress is rough: in our test on one face of a metal, it went from 0.8 to 1.9 N/m with the mesh and the thickness.", "The moments are sizes, for each element's outermost atoms, however deep those lie. Each is within a sphere whose radius is about 0.4 of its atom's shortest bond, so a change in that bond at the face changes the value by that alone.", "The cut breaks 23.5 Np–Pt (2.97 to 3.14 Å) and 7.8 Pt–Pt (2.97 to 3.03 Å) bonds per nm², for the two new faces together.", "The slab is bare and stoichiometric. A learned potential (PET-OMat) chose its cut and starting positions, from which r²SCAN relaxed it. A reconstruction may have been missed, and no other thickness was tried.", "The values leave out spin–orbit coupling.", "The remaining notes are on the crystal's structure and ground state.", "A partly filled 5f shell has several states in r²SCAN, and a calculation can end in one that is up to 0.1 eV per atom above the lowest, with another gap and another ranking of the magnetic orders. In our tests, r²SCAN's volumes for metals with moments on uranium, plutonium or americium ran from 6% too small to 15% too large.", "The ground state's moments on neptunium are the spins alone, without the orbital moments that spin–orbit coupling brings. The real moments on neptunium, and their order, may be quite different, and in many such metals they vanish.", "DFT can miss strong correlation in the 5f bands of neptunium, so the real states at the Fermi level may be quite different.", "r²SCAN can give a metal moments that are too large, or that the real one lacks, and can choose the wrong order."], "caution": "The crystal's structure or ground state is in some doubt; see the notes after the results.", "values": {"surface_energy_J_per_m2": 1.28, "work_function_eV": 3.79, "tensile_surface_stress_averaged_over_directions_N_per_m": 0.9, "outer_atoms_move_out_from_slab_middle_A": {"Pt": -0.28}, "moment_within_spheres_of_topmost_atoms_μB": {"Np": 3.75}, "their_moment_within_spheres_in_the_crystal_μB": {"Np": 3.62}}, "structure": {"cell": {"a": 3.874, "b": 10.844, "c": 4.434}, "sites": [["Np", "4c", 0, 0.136, 0.25], ["Pt", "4c", 0, 0.4066, 0.25]], "relaxed_in": "r²SCAN", "starting_structure": "a calculated one from the Materials Project", "slab": {"atoms": 24, "thickness_A": 10.9, "surface_cell": {"a": 7.27, "b": 7.28, "gamma": 104.9}}}, "ground_state": {"method": "r²SCAN", "program": "dft", "energy_above_hull_meV_per_atom": 0, "magnetic_order": "antiferromagnetic"}, "notes_on_the_results": {"notes": ["Another cut of this face gives 1.34 J/m².", "The remaining notes are on the crystal's structure and ground state.", "In its magnetic order, a distortion strains the crystal by up to 0.2% and shifts atoms by up to 0.03 Å, which is averaged out in the structure that is given.", "Spin–orbit coupling takes the ground state's density of states at the Fermi level from 0.71 to 0.87 per eV per atom. So large a change may come from a sharp peak, and is then unreliable."]}, "run_times": {"this_property": ["The learned potential PET-OMat, first guess at the structure, which DFT may not use (8 atoms): 10 s on 4 vCPUs (Intel Xeon).", "The learned potential PET-OMat, screening and relaxations of candidate slabs, 3 runs (at most 96 atoms): from 31 s (1 face) to 95 s (13 faces) on 16 vCPUs, summing to 2.6 min.", "r²SCAN relaxation in a fixed cell, with its SCF unconverged, 5 runs (spin-polarised, cell with vacuum): from 3.4 min (24 atoms, 25 k-points) to 11 min (24 atoms, 35 k-points) on 16 vCPUs, summing to 33 min.", "r²SCAN relaxation in a fixed cell, 5 runs (spin-polarised, cell with vacuum): from 28 min (16 atoms, 49 k-points, 5 steps) to 2.0 h (24 atoms, 35 k-points, 6 steps) on 32 vCPUs (Intel Xeon), summing to 6.0 h.", "r²SCAN single point, with its SCF unconverged, 7 runs (spin-polarised): from 6.8 min (8 atoms, 1,200 k-points) to 30 min (24 atoms, 64 k-points, cell with vacuum) on 16 vCPUs, summing to 2.2 h.", "r²SCAN single point, 8 runs (spin-polarised): from 15 min (8 atoms, 1,050 k-points) to 2.7 h (24 atoms, 64 k-points, cell with vacuum) on 32 vCPUs (Intel Xeon), summing to 7.7 h.", "Together these used 483 vCPU-hours.", "These runs were for 5 cuts of its faces together."]}}